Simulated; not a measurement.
{"formula": "YZrTe4", "space_group": "P2/m", "property": "optical response and colour of a metal", "method": {"name": "r²SCAN+rVV10", "program": "dft", "known_error": "In our tests on 21 metals, its reflectance near 633 nm missed the measured one by 4 percentage points in the median, but by 19 to 28 in copper, TiN and AuAl₂, and in an earlier test by 38 in VN."}, "notes": ["The spectrum is that of independent particles, without local fields or spin–orbit coupling. The free electrons' damping isn't calculated, but taken as 0.1 eV. The transitions between bands are smeared by 0.1 eV, and their lifetimes, which would smooth peaks and dips, are left out.", "A reflectance is a flat surface's at normal incidence, and the colour is that of its mirror reflection in daylight. They and ε are means over polarisations. The film is free-standing and has that mean ε, and the sunlight is AM1.5G. The sphere is far smaller than the wavelength, and a value for a range is a mean over photon energy.", "Local fields would change ε most for light polarised perpendicular to its layers.", "The lowest plasmon is taken as the first energy at which ε₁ rises through zero with an ε₂ under 2, or under 5 if that zero is sharp. The strongest peak of energy loss can lie far higher. Over 8 eV ε₁ often grazes zero, so the plasmon can be many eV wide, and another zero could have counted. Its energy hasn't been tested against measurement."], "values": {"unscreened_plasma_energy_of_free_electrons_eV": 3.06, "least_unscreened_plasma_energy_over_polarisations_eV": 2.56, "polarisation_of_plasmon_and_onset": "in the direction in which the crystal conducts best", "lowest_plasmon_eV": 16.43, "interband_onset_eV": null, "reflectance_percent": {"450 nm": 31, "550 nm": 39, "633 nm": 39, "650 nm": 39}, "permittivity_at_633_nm": {"ε1": 4.8, "ε2": 12}, "interband_ε2": {"0.5 eV": 22, "0.75 eV": 8.5, "1 eV": 4.3, "1.25 eV": 5.5, "1.5 eV": 8.5, "2 eV": 12, "3 eV": 5.2, "5 eV": 7.6}, "colour_CIELAB": {"L*": 69, "a*": -2, "b*": 10, "C*": 11}, "sunlight_absorbed_by_an_opaque_piece_percent": 62, "daylight_through_a_10_nm_film_percent": 42, "width_of_hyperbolic_range_eV": 0.0, "absorption_of_a_small_sphere_in_water_um2_per_um3": {"400 to 700 nm": 21, "700 to 1350 nm": 8.7}, "mean_interband_ε2_from_800_to_2500_nm": 8.0}, "structure": {"cell": {"a": 6.653, "b": 4.089, "c": 7.203, "beta": 90.23}, "sites": [["Y", "1a", 0, 0, 0], ["Zr", "1f", 0, 0.5, 0.5], ["Te", "2m", 0.2634, 0, 0.3462], ["Te", "2n", 0.2707, 0.5, 0.8169]], "relaxed_in": "r²SCAN+rVV10", "starting_structure": "a calculated one from the Alexandria database"}, "ground_state": {"method": "r²SCAN+rVV10", "program": "dft", "energy_above_hull_meV_per_atom": 109, "magnetic_order": "none"}, "notes_on_the_results": {"notes": ["The free electrons' plasma energy is 3.06 eV (3.3 along b, 3.2 nearly perpendicular to the ab plane and 2.6 at 6° from a). The plasmon is given for light polarised in the direction in which the crystal conducts best. That polarisation's ε₁ first rises through zero at 1.04 eV, but with an ε₂ of 5.5 that is too damped to count as a plasmon. The lowest zero that is sharp, or has little loss, is the plasmon at 16.43 eV.", "Up to 8 eV, the mean ε₂ of the transitions between bands has local peaks of 12 at 2.0 eV and 8.3 at 5.2 eV. For light polarised in the direction in which the crystal conducts best, the ε₂ of the transitions between bands is already over 1 at 0.3 eV, the lowest energy that is looked at, so no onset is given. A clear window, in which it stays under 1 just above the plasmon, is looked for only where the plasmon lies under 5 eV.", "At 633 nm, by axis, ε is 2.4 + 12i along b, 5.3 + 7.5i at 15° from a and 6.6 + 16i at 15° from c. Depending on the polarisation, the reflectance runs from 30 to 45%, a contrast of 15 points.", "Between 0.5 and 5 eV, a small sphere of it in water absorbs with its most prominent peak at 1.01 eV, where its cross-section for each volume is 17 μm² per μm³ and ε is −3.3 + 3.9i for the polarisation that absorbs most. By 5 eV that cross-section has risen further, to 39. The sphere's plasmon needs ε₁ near −3.5 and a small ε₂.", "From 6.92 eV to 7.57 eV, ε₁ is negative for one polarisation and positive for another, and that is the widest of several such stretches. But to count as hyperbolic it has to be larger in size than ε₂ in both, and no such range is 0.05 eV wide. Within that stretch it comes nearest at 7.28 eV, where ε is −1.7 + 7.0i at 6° from a and 0.53 + 5.0i along b."]}, "run_times": {"this_property": ["r²SCAN+rVV10 single point with independent-particle optics (6 atoms, 288 k-points, 72-point k-mesh for the optics, 107 bands, k·p interpolation between the k-points): 75 s on 4 vCPUs (Intel Xeon)."]}}